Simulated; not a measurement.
{"formula": "AlCrIrO6", "space_group": "P4_2nm", "property": "band gap", "method": {"name": "HSE06, without phonons or spin–orbit coupling", "program": "dft", "known_error": "In our tests on 44 magnetic insulators of 3d metals, HSE06 missed the measured gap, mostly an edge of absorption, by 0.7 eV on average, and was usually too wide."}, "notes": ["Whether the gap is direct is judged in the zone of the magnetic cell, which is twice as large as the crystal's primitive cell and folds its bands.", "HSE06 with spin–orbit coupling isn't set up here for magnets.", "Spin–orbit coupling, which is left out, may change this gap.", "An atomic sphere holds only a third to three quarters of a 4d or 5d ion's spin.", "The remaining notes are on the crystal's structure and ground state.", "The magnetic orders were compared without spin–orbit coupling, which is strong on Ir, and can change which is lowest.", "r²SCAN+U can choose the wrong magnetic order, or give one to a crystal that really has none."], "caution": "Some of these results are doubtful; see the notes after them.", "values": {"band_gap_eV": 0.69, "gap_type": "indirect", "least_direct_gap_eV": 0.8, "band_gap_with_spin_orbit_eV": null, "sizes_of_the_largest_moments_within_atomic_spheres_μB": {"Cr": 2.19, "Ir": 0.35, "O": 0.18}}, "structure": {"cell": {"a": 4.436, "c": 8.898}, "sites": [["Al", "2a", 0, 0, 0], ["Cr", "2a", 0, 0, 0.3324], ["Ir", "2a", 0, 0, 0.6674], ["O", "4c", 0.1949, 0.1949, 0.8372], ["O", "4c", 0.196, 0.196, 0.1636], ["O", "4c", 0.1998, 0.1998, 0.498]], "relaxed_in": "r²SCAN+U (U = 1 eV on Cr)", "starting_structure": "a calculated one from the Alexandria database"}, "ground_state": {"method": "r²SCAN+U", "program": "dft", "energy_above_hull_meV_per_atom": 15, "band_gap_eV": 0.21, "band_gap_with_spin_orbit_eV": 0.0, "magnetic_order": "antiferromagnetic"}, "notes_on_the_results": {"notes": ["HSE06 can hold up moments and open a false gap in a compound of a 4d or 5d metal that is really a metal, as many ruthenates and molybdates are."]}, "run_times": {"this_property": ["HSE06 single point with band energies, 3 runs (36 atoms, 32 k-points, bands at 5 k-points, spin-polarised): 1.9 to 2.1 min each on 16 vCPUs (AMD EPYC), summing to 5.9 min.", "PBEsol+U single point, 8 runs (36 atoms, 9 k-points, spin-polarised): 8 to 14 s each on 4 vCPUs (AMD EPYC), summing to 97 s.", "PBEsol+U search for the lowest filling of the orbitals (36 atoms, 9 k-points, spin-polarised, light settings): 38 s on 4 vCPUs (AMD EPYC).", "Together these used 1.7 vCPU-hours."]}}